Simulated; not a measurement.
{"formula": "K3HgBr5", "space_group": "I4/mcm", "property": "Bader charges", "method": {"name": "r²SCAN+rVV10, with Bader's analysis of the density", "program": "our DFT code", "known_error": "In our tests on over 100 crystals, our DFT code's and VASP's mean charges of an element differed by 0.01 e in the median, and by about 0.3 e at most, in perchlorates, where our DFT code's match a calculation with all the electrons."}, "notes": ["Sites are numbered by element in the order of the structure's list, and are given only where an element's atoms differ by 0.05 e or more.", "A Bader charge is not an oxidation state: in a salt it's usually smaller, and in an alloy it also counts how the atoms share the space.", "Our own script averages the atoms' charges, and gives any maximum of the density on a bond between two like atoms of a non-metal or metalloid to those atoms.", "The values leave out spin–orbit coupling.", "The remaining notes are on the crystal's structure and ground state.", "The gap of a halide in r²SCAN+rVV10 is typically 25 to 35% too narrow, by our tests."], "structure": {"cell": {"a": 8.622, "c": 15.704}, "sites": [["K", "4a", 0, 0, 0.25], ["K", "8h", 0.1502, 0.6502, 0], ["Hg", "4b", 0, 0.5, 0.25], ["Br", "4c", 0, 0, 0], ["Br", "16l", 0.1649, 0.6649, 0.3564]], "relaxed_in": "r²SCAN+rVV10", "starting_structure": "a calculated one from the Alexandria database"}, "values": {"mean_charges_e": {"K": 0.86, "Hg": 0.67, "Br": -0.65}, "charges_of_unlike_sites_e": {"Br1": -0.83, "Br2": -0.6}, "mean_basin_volumes_Å3": {"K": 22.1, "Hg": 24.8, "Br": 40.2}}, "ground_state": {"method": "r²SCAN+rVV10", "program": "our DFT code", "energy_above_hull_meV_per_atom": 41, "magnetic_order": "none"}, "run_times": {"this_property": ["Our DFT code, r²SCAN+rVV10 single point with Bader charges (18 atoms, 75 k-points): 19 s on 4 vCPUs (AMD EPYC)."]}}